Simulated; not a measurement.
{"formula": "Hf3NiPd3As4", "space_group": "Pm", "property": "orbital make-up of the electronic states", "method": {"name": "r²SCAN, with Löwdin's projections of the states", "program": "our DFT code", "known_error": "In our tests on 61 crystals, our DFT code and VASP agreed within 0.05 eV on a centre and 1 point on a share nine times in ten, but another choice of orbitals often changes a share by 10 to 60% of itself, and typically moves a centre by 0.1 eV, or by 0.3 for an early metal's d and 0.7 for a metal's p."}, "notes": ["Our DFT code projects the states on free atoms' orbitals, made orthogonal by Löwdin's method, and our own script averages over energy, so counts and shares are approximate.", "A shell's centre is the mean energy of the middle 80% of its filled states, over all its element's atoms, and its marks are the means around their 10% and 90% points. Its count includes its share of the bonds, so a formally empty shell has one too.", "Energies are from the Fermi level, and states are counted down to −12 eV, or −17 for Hf 5d, As 4s and As 4p. A shell may have gaps between its marks, so its centre is a mean and needn't be a level. Weight in a distant band can pull a mark far out, and the centre too.", "Densities of states are of both spins, and are converged to about 5%, except beside narrow peaks and in dips. Those at the Fermi level are averaged over about 0.1 eV, so beside a steep edge they take in its tail.", "The rest of the states lies in shells that aren't named, such as most elements' outer s, or in no orbital, as between the atoms. Most metals' empty p shells aren't projected on, so their neighbours' counts and shares take in part of that weight.", "These states are calculated without spin–orbit coupling, which would split Hf 5d."], "structure": {"cell": {"a": 6.579, "b": 3.871, "c": 7.511, "beta": 90.22}, "sites": [["Hf", "1a", 0, 0, 0], ["Hf", "1a", 0.4883, 0, 0.8645], ["Hf", "1b", 0.5657, 0.5, 0.4825], ["Ni", "1a", 0.4059, 0, 0.2324], ["Pd", "1a", 0.8964, 0, 0.6154], ["Pd", "1b", 0.1918, 0.5, 0.7449], ["Pd", "1b", 0.6571, 0.5, 0.1147], ["As", "1a", 0.2868, 0, 0.5338], ["As", "1a", 0.7989, 0, 0.2998], ["As", "1b", 0.2661, 0.5, 0.0875], ["As", "1b", 0.7792, 0.5, 0.8015]], "relaxed_in": "r²SCAN", "starting_structure": "a calculated one from the Open Quantum Materials Database"}, "values": {"filled_shells": {"Hf 5d": {"electrons_per_atom": 3.0, "centre_eV": -3.35, "lower_mark_eV": null, "upper_mark_eV": -0.9}, "Ni 3d": {"electrons_per_atom": 8.9, "centre_eV": -2.2, "lower_mark_eV": -4.0, "upper_mark_eV": -1.0}, "Pd 4d": {"electrons_per_atom": 9.2, "centre_eV": -3.98, "lower_mark_eV": -5.8, "upper_mark_eV": -1.9}, "As 4s": {"electrons_per_atom": 1.5, "centre_eV": -12.23, "lower_mark_eV": -13.2, "upper_mark_eV": -7.3}, "As 4p": {"electrons_per_atom": 3.7, "centre_eV": -4.37, "lower_mark_eV": -6.7, "upper_mark_eV": -1.3}}, "states_at_the_fermi_level_per_eV_per_atom": 0.1, "mean_states_per_eV_per_atom_in_ranges_from_the_fermi_level": {"−1.5 to 0 eV": 0.47, "−0.3 to 0 eV": 0.11, "0 to 0.3 eV": 0.18, "0 to 1.5 eV": 0.47}, "shares_at_the_fermi_level_percent": {"Hf 5d": 48, "As 4p": 19, "Pd 4d": 14, "Ni 3d": 13, "As 4s": 1, "the rest": 5}, "states_at_the_fermi_level_per_eV_per_atom_of_its_element": {"Hf 5d": 0.18, "Ni 3d": 0.15, "Pd 4d": 0.052, "As 4s": 0.004, "As 4p": 0.053}}, "ground_state": {"method": "r²SCAN", "program": "our DFT code", "energy_above_hull_meV_per_atom": 13, "magnetic_order": "none"}, "notes_on_the_results": {"notes": ["Part of Hf 5d lies far down, among the s bands, which pull its lower mark down to −8.6 eV, so that isn't given as a value.", "Within 1.5 eV of the Fermi level the density of states, per eV and atom and averaged over about 0.1 eV, is highest (0.97) at −0.95 eV. It stays above half of that from −1.28 to −0.68 eV. Within 1.5 eV of the Fermi level it is lowest (0.088) at −0.05 eV."]}, "run_times": {"this_property": ["Our DFT code, r²SCAN single point with density of states (11 atoms, 270 k-points, 1,530-point k-mesh for the density of states): 1.8 min on 16 vCPUs (AMD EPYC)."]}}